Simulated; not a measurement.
{"formula": "BaRh3In2", "space_group": "P6/mmm", "property": "plasma frequency and Fermi velocity", "method": {"name": "r²SCAN", "program": "The DFT code and BoltzTraP2 26.3.1", "known_error": "In our tests on 28 metals, its plasma frequencies missed the measured ones by 13% in the median and were mostly too high, most of all in the magnets Fe and FeSn, at 1.7 and 2.6 times the measured."}, "notes": ["BoltzTraP2 interpolated the bands from 360 irreducible k-points. The sums over the Fermi surface are at 300 K, without spin–orbit coupling. The plasma frequency is Drude's, unscreened. All electrons are taken to have one mean free path λ, which isn't calculated. Correlations that make electrons heavier are left out."], "structure": {"cell": {"a": 5.941, "c": 4.124}, "sites": [["Ba", "1a", 0, 0, 0], ["Rh", "3g", 0.5, 0, 0.5], ["In", "2c", "1/3", "2/3", 0]], "relaxed_in": "r²SCAN", "starting_structure": "a calculated one from the Alexandria database"}, "values": {"plasma_frequency_eV": 4.75, "rms_fermi_velocity_1e5_m_per_s": 5.79, "resistivity_times_mean_free_path_1e-16_ohm_m2": 14.6, "lowest_plasma_frequency_eV": 3.14, "highest_plasma_frequency_eV": 6.93, "resistivity_times_mean_free_path_along_best_axis_1e-16_ohm_m2": 7.8, "resistivity_times_mean_free_path_along_worst_axis_1e-16_ohm_m2": 25.8}, "ground_state": {"method": "r²SCAN", "program": "dft", "energy_above_hull_meV_per_atom": 10, "magnetic_order": "none"}, "notes_on_the_results": {"notes": ["The plasma frequency is 3.14 eV in the ab plane and 6.93 along c, with a root mean square of 4.75. On their own k-mesh, these sums have 0.54 states per eV and atom at the Fermi level.", "The resistivity times λ is 25.8 × 10⁻¹⁶ Ω m² in the ab plane and 7.80 along c, with a harmonic mean of 14.6."]}, "run_times": {"this_property": ["r²SCAN single point with band energies, 2 runs (6 atoms, 490 k-points): 14 s (bands at 60 k-points) and 14 s (bands at 144 k-points) on 4 vCPUs (AMD EPYC).", "r²SCAN single point with band energies, 3 runs (6 atoms, 490 k-points): from 9 s (bands at 360 k-points) to 12 s (bands at 320 k-points) on 16 vCPUs (AMD EPYC), summing to 33 s.", "BoltzTraP2, band interpolation and Boltzmann transport, 3 runs (6 atoms): from 5 s (5 bands, 60 irreducible k-points) to 8 s (6 bands, 144 irreducible k-points) on 4 vCPUs (AMD EPYC), summing to 20 s.", "Together these used 12 vCPU-minutes."]}}